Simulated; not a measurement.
{"formula": "Li2NpF8", "space_group": "I4/mmm", "property": "band gap", "method": {"name": "HSE06, without phonons or spin–orbit coupling", "program": "dft", "known_error": "We have no test on such magnets, and in our tests on four magnetic dioxides of actinides HSE06 missed the measured gap by 0.3 eV on average."}, "notes": ["Spin–orbit coupling, which is left out, splits a partly filled f shell, and may change this gap markedly.", "Coordinates of k are in the reciprocal axes of the conventional cell.", "The remaining notes are on the crystal's structure and ground state.", "A partly filled 5f shell has several states in r²SCAN, and a calculation can end in one that is up to 0.1 eV per atom above the lowest, with another gap and another ranking of the magnetic orders.", "The ground state's moments on neptunium are the spins alone, without the orbital moments that spin–orbit coupling brings. The real moments on neptunium, and their order, may be quite different, or they may vanish.", "r²SCAN puts the filled 5f levels of neptunium too high and the empty ones too low, so the real gap may be much wider than r²SCAN's, as it was by 1.5 to 2 eV in our tests of three dioxides.", "r²SCAN can choose the wrong magnetic order, or give one to a crystal that really has none."], "caution": "The crystal's structure or ground state is in some doubt; see the notes after the results.", "structure": {"cell": {"a": 5.167, "c": 10.025}, "sites": [["Li", "4d", 0, 0.5, 0.25], ["Np", "2a", 0, 0, 0], ["F", "16m", 0.2338, 0.2338, 0.1233]], "relaxed_in": "r²SCAN", "starting_structure": "a guess, made by putting other elements into a structure that a learned potential had relaxed, and scaling its cell"}, "values": {"band_gap_eV": 3.15, "gap_type": "direct", "valence_top_at": "zone-boundary point k = (0.5, 0.5, 0)", "conduction_bottom_at": "zone-boundary point k = (0.5, 0.5, 0)", "least_direct_gap_eV": 3.15, "band_gap_with_spin_orbit_eV": null}, "ground_state": {"method": "r²SCAN", "program": "dft", "energy_above_hull_meV_per_atom": 144, "band_gap_eV": 0.78, "band_gap_with_spin_orbit_eV": 0.58, "magnetic_order": "ferromagnetic", "kind_of_order_is_decided_in_this_method": false}, "notes_on_the_results": {"notes": ["Both edges belong to the majority spin.", "The conduction bands are as low at the zone-boundary point k = (0.5, 0, 0.5), to within 0.01 eV.", "HSE06 with spin–orbit coupling isn't set up here for magnets. The change that the coupling makes in r²SCAN would leave a gap of 2.95 eV, but what it does to this partly filled shell there needn't hold in HSE06.", "The remaining notes are on the crystal's structure and ground state.", "The magnetic order is undecided, since the lowest states are too close to rank with confidence.", "A run with spin–orbit coupling can settle in several states, so it was started both afresh and from the saved density of a run without the coupling. The start from the density gives the values with the coupling, since it ended 162 meV per Np atom below the fresh start, which had no gap, or one under 0.05 eV. These starts can't rule out a still lower state. Each run that read the density was on the DFT code, and its time includes a repeat of the run that saved it."]}, "run_times": {"this_property": ["HSE06 single point with band energies, 2 runs (11 atoms, 75 k-points, bands at 5 k-points, spin-polarised): 60 to 81 s each on 16 vCPUs (Intel Xeon).", "PBEsol+U single point, 2 runs (11 atoms, 16 k-points, spin-polarised): 6 to 8 s each on 4 vCPUs (Intel Xeon).", "PBEsol+U search for the lowest filling of the orbitals (11 atoms, 16 k-points, spin-polarised, light settings): 58 s on 4 vCPUs (Intel Xeon).", "Together these used 42 vCPU-minutes."]}}